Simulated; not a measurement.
{"formula": "SrCrMnP2", "space_group": "I-4m2", "property": "magnetocrystalline anisotropy and orbital moments", "method": {"name": "r²SCAN with spin–orbit coupling, in the projected form, by second variation, summed by tetrahedra", "program": "dft", "known_error": "On 20 ferromagnetic metals in our tests, given their measured structures and orders, it had the measured easy direction for 16 and the anisotropy constant within a factor of two for 10, but another order can reverse its sign. r²SCAN has no unique form for spins that can tilt. On 60 random magnets with small cells, in the DFT code but with smearing, older PAW data and coarser k-meshes, the spin–orbit part in its multicollinear form, which we trust less, differed from the projected form's by a median of 21%, and had the other sign for 6. In the projected form, second variation came within 10% of self-consistent runs for 56 of the 58 of those that had both."}, "notes": ["These values belong to the calculated collinear order, which may well not be the real one, and another order would have others.", "In the calculated order, spins are opposed in all of the Cr–Mn pairs at 2.83 Å and in none of the Cr–Cr pairs at 4.01 Å. The real crystal's pattern can be another.", "The anisotropy is for 0 K, and includes the dipolar energy. We haven't tested the orbital moments against measurements.", "The remaining notes are on the crystal's structure and ground state.", "r²SCAN can give a metal moments that are too large, or that the real one lacks, and can choose the wrong order."], "values": {"anisotropy_constant_MJ_per_m3": 0.48, "anisotropy_energy_meV_per_magnetic_atom": 0.14, "easy_axis": "c", "direction_is_clear_of_the_k_point_error": true, "orbital_moments_μB": {"spins along c": {"Cr": -0.016, "Mn": 0.011}, "spins along a": {"Cr": -0.015, "Mn": 0.01}}}, "structure": {"cell": {"a": 4.006, "c": 12.001}, "sites": [["Sr", "2a", 0, 0, 0], ["Cr", "2c", 0, 0.5, 0.25], ["Mn", "2d", 0, 0.5, 0.75], ["P", "4e", 0, 0, 0.3605]], "relaxed_in": "r²SCAN", "starting_structure": "a calculated one from the Alexandria database"}, "ground_state": {"method": "r²SCAN", "program": "dft", "energy_above_hull_meV_per_atom": 0, "magnetic_order": "antiferromagnetic"}, "notes_on_the_results": {"notes": ["Spin–orbit coupling is added to the collinear state by second variation. In r²SCAN the spin moments within atomic spheres are Cr ±2.88, Mn ±3.55, P ±0.06 μB. The magnetic atoms are taken to be those of Cr and Mn.", "The easy axis is c. Spins at right angles to it, along a, cost 0.144 meV per magnetic atom more, so K = 0.48 MJ/m³.", "In meV per magnetic atom, the energy along a less that along c is made of +0.091 from spin–orbit coupling in second variation with smearing, +0.000 from removing the smearing and +0.053 from the dipolar fields between the atoms (without a sample's shape). Half the change in each element's spin–orbit energy is Sr −0.004, Cr +0.032, Mn +0.051, P +0.012. That splits what two elements cause together equally between them, and would add up to the first part if second order were exact.", "Orbital moments are means over a site's atoms, projected on orthogonalised (Löwdin) atomic orbitals, in second variation, and positive where parallel to the atom's spin.", "The dipolar part is summed over the spin density of the run without spin–orbit coupling. It leaves out each atom's field on itself, taking an atom to be all the points that lie nearest to it. With touching spheres as the atoms, it would be +0.057 meV per magnetic atom, in place of +0.053.", "In its projected form, r²SCAN sees the spin density only along the direction that is being tested, so a tilt of the spins away from that direction has no exchange field.", "The finest k-mesh has 1,944 points. The directions' energies are summed on it by tetrahedra, which have no smearing but converge more slowly with the k-mesh. The density, the spin and orbital moments and the elements' shares have a Gaussian smearing of 0.1 eV. The PAW data and the cutoff, of 528 eV, are the defaults of the DFT code."]}, "run_times": {"this_property": ["r²SCAN single point (10 atoms, 243 k-points, spin-polarised): 30 s on 4 vCPUs (Intel Xeon).", "NumPy and SciPy, dipolar sum over the spin density: 7 s on 4 vCPUs (Intel Xeon).", "r²SCAN single point with force-theorem magnetic anisotropy, continued from the converged state (10 atoms, 243 k-points, 1,944-point k-mesh for the non-self-consistent bands, spin-polarised): 4.1 min on 4 vCPUs (Intel Xeon).", "Together these used 19 vCPU-minutes."]}}